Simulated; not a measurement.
{"formula": "Ba6Te2Se3S", "space_group": "C2/m", "property": "dielectric response", "method": {"name": "r²SCAN perturbation theory for the field, and r²SCAN+rVV10 finite displacements for the vibrations, at 0 K", "program": "dft", "known_error": "In our tests against measurements, in r²SCAN, electronic permittivities of main-group and closed-shell compounds were typically 4% too high (65 crystals), and static ones under 20 were 4% off (85, mostly measured at room temperature)."}, "notes": ["The indices and the reflectance, at normal incidence, hold well below the gap and above the vibrations, and the polarisability is by Clausius and Mossotti's relation. A single permittivity is a mean over directions, and the single index and the reflectance follow from the mean electronic permittivity. The principal indices are listed lowest first, and the birefringence is their spread.", "Tensors have x along a and y in the plane of a and b, and a Born tensor is that of the atom at its site's listed position, with a row for each direction of the field. An element's sites are numbered in the structure's order.", "The listed frequencies are harmonic, at Γ and transverse, with each degenerate set given once. Stability away from Γ wasn't calculated.", "The values leave out spin–orbit coupling.", "The remaining notes are on the crystal's structure and ground state.", "The gap in r²SCAN+rVV10 is typically 20 to 30% too narrow, by our tests.", "With spin–orbit coupling a gap in r²SCAN+rVV10 is usually too narrow, so it needn't be nearer the real one than the gap without."], "values": {"static_permittivity": 12.7, "electronic_permittivity": 4.97, "ionic_permittivity": 7.73, "refractive_index": 2.23, "principal_refractive_indices": [2.227, 2.228, 2.232], "birefringence": 0.005, "reflectance_below_the_gap": 0.145, "electronic_polarisability_Å3_per_formula_unit": 61.7, "static_permittivity_tensor": [[12.6, 0, 0], [0, 12.8, 0], [0, 0, 12.7]], "electronic_permittivity_tensor": [[4.96, 0, 0], [0, 4.98, 0], [0, 0, 4.96]], "born_charges_e": [{"site": "Ba1", "mean": 2.51, "tensor": [[2.53, 0, 0], [0, 2.51, 0], [0.02, 0, 2.49]]}, {"site": "Ba2", "mean": 2.55, "tensor": [[2.44, 0, -0.03], [0, 2.59, 0], [-0.06, 0, 2.61]]}, {"site": "Ba3", "mean": 2.56, "tensor": [[2.65, 0, 0.04], [0, 2.5, 0], [0.04, 0, 2.53]]}, {"site": "Te", "mean": -2.41, "tensor": [[-2.39, 0, 0.01], [0, -2.41, 0], [0.01, 0, -2.42]]}, {"site": "Se1", "mean": -2.56, "tensor": [[-2.73, 0, -0.06], [0, -2.46, 0], [-0.06, 0, -2.48]]}, {"site": "Se2", "mean": -2.6, "tensor": [[-2.52, 0, 0.03], [0, -2.65, 0], [0.03, 0, -2.64]]}, {"site": "S", "mean": -2.66, "tensor": [[-2.7, 0, -0.04], [0, -2.63, 0], [-0.03, 0, -2.65]]}], "infrared_active_frequencies_cm-1": [46, 47, 61, 80, 86, 91, 96, 98, 100, 111, 112, 113, 120, 121, 132, 134, 164, 168], "permittivity_that_each_adds": [0.1, 0.08, 0.25, 0.0, 0.98, 0.95, 1.06, 0.1, 0.35, 0.58, 0.46, 0.2, 0.99, 0.5, 0.45, 0.26, 0.26, 0.16], "other_optical_frequencies_cm-1": [41, 41, 58, 58, 70, 81, 95, 99, 100, 111, 112, 117, 121, 127, 134], "highest_polar_longitudinal_frequency_cm-1": 193}, "structure": {"cell": {"a": 20.69, "b": 4.741, "c": 9.51, "beta": 103.29}, "sites": [["Ba", "4i", 0.1621, 0, 0.0928], ["Ba", "4i", 0.1635, 0, 0.5714], ["Ba", "4i", 0.4968, 0, 0.7406], ["Te", "4i", 0.3336, 0, 0.1673], ["Se", "2a", 0, 0, 0], ["Se", "4i", 0.3327, 0, 0.6639], ["S", "2c", 0, 0, 0.5]], "relaxed_in": "r²SCAN+rVV10", "starting_structure": "a calculated one from the Alexandria database"}, "ground_state": {"method": "r²SCAN+rVV10", "program": "dft", "energy_above_hull_meV_per_atom": 27, "magnetic_order": "none"}, "notes_on_the_results": {"notes": ["Of the 7.73 that the ions add to the mean permittivity, 1.06 comes from the vibration at 96 cm⁻¹ (kinetic energy 62% Ba and 23% Se), 0.99 from that at 120 cm⁻¹ (63% Se and 33% Ba) and 0.98 from that at 86 cm⁻¹ (75% Se and 24% Ba). The lowest vibration that adds 0.1 or more is at 61 cm⁻¹ (82% Ba), and adds 0.25. The polar vibrations' mean frequency, weighted by what each adds and taken over inverse squares, is 100 cm⁻¹. That leaves out those under 47 cm⁻¹, which together add only 0.10.", "The lowest optical vibration's kinetic energy is 55% Ba, 31% Te and 13% Se, and the highest one's 78% S and 15% Se.", "The structure's symmetry forbids piezoelectricity."]}, "run_times": {"this_property": ["r²SCAN+rVV10 finite-difference Γ-point phonons with their ground state (12 atoms, 36 k-points): 2.7 min on 16 vCPUs (Intel Xeon).", "r²SCAN DFPT permittivity and Born charges with their ground state (12 atoms, 36 k-points, further k-points of its own for the field's response): 61 s on 16 vCPUs (AMD EPYC).", "Together these used 60 vCPU-minutes."]}}